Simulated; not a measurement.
{"formula": "C9H12CuN4O4", "space_group": "P-1", "property": "electric field gradients and quadrupole couplings", "method": {"name": "r²SCAN+rVV10", "program": "dft", "known_error": "In our tests on 74 crystals, none a known magnet or with a U, 83 quadrupole couplings lay typically 10% from the measured ones, but small ones can be far off, and in four salts with nearly degenerate d orbitals Fe's Mössbauer splittings were mostly 1.6 to 3 times too large."}, "notes": ["The gradients are for atoms at rest. Vzz is the tensor's principal value of largest size. A coupling is the size of eQVzz/h, for the isotope's tabulated quadrupole moment Q (Stone, IAEA, INDC(NDS)-0833, 2021). A site's number counts its element's sites in the structure's order.", "The gradients are those of the magnetic state, whose order, uneven filling of the orbitals or slight distortion can give a site a gradient or an asymmetry that the structure's symmetry forbids. Where it makes a site's atoms differ, the largest is given. An NQR line leaves out the hyperfine field of that order, which would split it.", "Our tests had no ²H, and no ¹⁴N in a molecule. Where water or a CH₃, NH₃ or NH₄ group turns, a measured coupling is an average, and can be far smaller.", "The remaining notes are on the crystal's structure and ground state.", "r²SCAN binds monovalent Cu in oxides too weakly against divalent Cu and the metal, by about 0.1 eV for each Cu atom in our test against measurement. So it makes Cu₂O unstable against CuO and Cu, though the real one is stable.", "Without a U, the gap in r²SCAN+rVV10 of a compound with moments on an open d shell can be several times too narrow.", "r²SCAN+rVV10 can choose the wrong magnetic order, or give one to a crystal that really has none."], "caution": "Some of these results are doubtful; see the notes after them.", "values": {"sites": {"Cu": {"Vzz_1e21_V_per_m2": -10.9, "asymmetry": 0.08, "Vzz_axis": "at 86° to its shortest bond (to N)", "isotope": "63Cu", "quadrupole_coupling_size_MHz": 57.8, "highest_NQR_line_MHz": 28.9}, "C1": {"Vzz_1e21_V_per_m2": -2.23, "asymmetry": 0.55}, "C2": {"Vzz_1e21_V_per_m2": -1.42, "asymmetry": 0.64}, "C3": {"Vzz_1e21_V_per_m2": 0.96, "asymmetry": 0.47}, "C4": {"Vzz_1e21_V_per_m2": 3.97, "asymmetry": 0.51}, "C5": {"Vzz_1e21_V_per_m2": -2.2, "asymmetry": 0.98}, "C6": {"Vzz_1e21_V_per_m2": 3.49, "asymmetry": 0.9}, "C7": {"Vzz_1e21_V_per_m2": 2.99, "asymmetry": 0.26}, "C8": {"Vzz_1e21_V_per_m2": 3.27, "asymmetry": 0.14}, "C9": {"Vzz_1e21_V_per_m2": 4.1, "asymmetry": 0.03}, "O1": {"Vzz_1e21_V_per_m2": 10.5, "asymmetry": 0.69, "isotope": "17O", "quadrupole_coupling_size_MHz": 6.51, "highest_NQR_line_MHz": 1.81}, "O2": {"Vzz_1e21_V_per_m2": -13.8, "asymmetry": 0.71, "isotope": "17O", "quadrupole_coupling_size_MHz": 8.57, "highest_NQR_line_MHz": 2.38}, "O3": {"Vzz_1e21_V_per_m2": -13.4, "asymmetry": 0.85, "isotope": "17O", "quadrupole_coupling_size_MHz": 8.27, "highest_NQR_line_MHz": 2.24}, "O4": {"Vzz_1e21_V_per_m2": -13.2, "asymmetry": 0.49, "isotope": "17O", "quadrupole_coupling_size_MHz": 8.18, "highest_NQR_line_MHz": 2.35}, "N1": {"Vzz_1e21_V_per_m2": 6.46, "asymmetry": 0.61, "isotope": "14N", "quadrupole_coupling_size_MHz": 3.19, "highest_NQR_line_MHz": 2.88}, "N2": {"Vzz_1e21_V_per_m2": 6.36, "asymmetry": 0.63, "isotope": "14N", "quadrupole_coupling_size_MHz": 3.14, "highest_NQR_line_MHz": 2.85}, "N3": {"Vzz_1e21_V_per_m2": -6.75, "asymmetry": 0.23, "isotope": "14N", "quadrupole_coupling_size_MHz": 3.34, "highest_NQR_line_MHz": 2.69}, "N4": {"Vzz_1e21_V_per_m2": -5.26, "asymmetry": 0.04, "isotope": "14N", "quadrupole_coupling_size_MHz": 2.6, "highest_NQR_line_MHz": 1.97}, "H1": {"Vzz_1e21_V_per_m2": 2.92, "asymmetry": 0.08, "isotope": "2H", "quadrupole_coupling_size_MHz": 0.202, "highest_NQR_line_MHz": 0.156}, "H2": {"Vzz_1e21_V_per_m2": 2.8, "asymmetry": 0.04, "isotope": "2H", "quadrupole_coupling_size_MHz": 0.193, "highest_NQR_line_MHz": 0.147}, "H3": {"Vzz_1e21_V_per_m2": 3.65, "asymmetry": 0.13, "isotope": "2H", "quadrupole_coupling_size_MHz": 0.252, "highest_NQR_line_MHz": 0.197}, "H4": {"Vzz_1e21_V_per_m2": 3.1, "asymmetry": 0.14, "isotope": "2H", "quadrupole_coupling_size_MHz": 0.214, "highest_NQR_line_MHz": 0.168}, "H5": {"Vzz_1e21_V_per_m2": 2.68, "asymmetry": 0.04, "isotope": "2H", "quadrupole_coupling_size_MHz": 0.185, "highest_NQR_line_MHz": 0.14}, "H6": {"Vzz_1e21_V_per_m2": 2.79, "asymmetry": 0.04, "isotope": "2H", "quadrupole_coupling_size_MHz": 0.193, "highest_NQR_line_MHz": 0.146}, "H7": {"Vzz_1e21_V_per_m2": 2.77, "asymmetry": 0.04, "isotope": "2H", "quadrupole_coupling_size_MHz": 0.191, "highest_NQR_line_MHz": 0.145}, "H8": {"Vzz_1e21_V_per_m2": 3.81, "asymmetry": 0.12, "isotope": "2H", "quadrupole_coupling_size_MHz": 0.264, "highest_NQR_line_MHz": 0.206}, "H9": {"Vzz_1e21_V_per_m2": 2.73, "asymmetry": 0.07, "isotope": "2H", "quadrupole_coupling_size_MHz": 0.189, "highest_NQR_line_MHz": 0.145}, "H10": {"Vzz_1e21_V_per_m2": 3.57, "asymmetry": 0.14, "isotope": "2H", "quadrupole_coupling_size_MHz": 0.247, "highest_NQR_line_MHz": 0.194}, "H11": {"Vzz_1e21_V_per_m2": 2.83, "asymmetry": 0.04, "isotope": "2H", "quadrupole_coupling_size_MHz": 0.196, "highest_NQR_line_MHz": 0.149}, "H12": {"Vzz_1e21_V_per_m2": 2.84, "asymmetry": 0.04, "isotope": "2H", "quadrupole_coupling_size_MHz": 0.197, "highest_NQR_line_MHz": 0.149}}}, "structure": {"cell": {"a": 6.674, "b": 7.574, "c": 11.668, "alpha": 72.95, "beta": 86.91, "gamma": 77.16}, "sites": [["Cu", "2i", 0.0744, 0.4453, 0.3424], ["C", "2i", 0.0938, 0.1404, 0.7008], ["C", "2i", 0.1796, 0.1124, 0.5311], ["C", "2i", 0.2268, 0.742, 0.9879], ["C", "2i", 0.2534, 0.6175, 0.1158], ["C", "2i", 0.256, 0.0518, 0.4273], ["C", "2i", 0.2895, 0.1563, 0.2216], ["C", "2i", 0.3498, 0.8672, 0.431], ["C", "2i", 0.3857, 0.9757, 0.218], ["C", "2i", 0.4164, 0.8295, 0.3242], ["O", "2i", 0.0896, 0.5809, 0.1713], ["O", "2i", 0.2268, 0.6234, 0.6935], ["O", "2i", 0.2795, 0.2448, 0.9491], ["O", "2i", 0.4282, 0.5582, 0.1624], ["N", "2i", 0.045, 0.3144, 0.6246], ["N", "2i", 0.1008, 0.2959, 0.515], ["N", "2i", 0.1775, 0.0094, 0.6462], ["N", "2i", 0.2276, 0.1943, 0.3241], ["H", "2i", 0.069, 0.1125, 0.7958], ["H", "2i", 0.077, 0.7519, 0.9508], ["H", "2i", 0.1535, 0.3174, 0.905], ["H", "2i", 0.2128, 0.7583, 0.6878], ["H", "2i", 0.243, 0.8837, 0.9861], ["H", "2i", 0.2605, 0.2714, 0.1397], ["H", "2i", 0.3489, 0.6876, 0.9332], ["H", "2i", 0.347, 0.5573, 0.7444], ["H", "2i", 0.3662, 0.7571, 0.5158], ["H", "2i", 0.3831, 0.3178, 0.9148], ["H", "2i", 0.4374, 0.9536, 0.1328], ["H", "2i", 0.4908, 0.6872, 0.3239]], "relaxed_in": "r²SCAN+rVV10", "starting_structure": "a measured one from the Crystallography Open Database"}, "ground_state": {"method": "r²SCAN+rVV10", "program": "dft", "energy_above_hull_meV_per_atom": 188, "magnetic_order": "antiferromagnetic"}, "notes_on_the_results": {"notes": ["By Löwdin's projections, Cu's d orbitals hold 9.30 electrons, and dxy + dx²−y² − (dxz + dyz)/2 − dz² is −0.57, with z along the axis of Vzz. These counts move charge from anions to cations, so they compare only between sites with like neighbours, and to about 0.03 electron. A positive imbalance makes Vzz more positive, but uneven p orbitals, which aren't counted, often outweigh it.", "Where the asymmetry is near 1, Vzz's sign and axis say little."]}, "run_times": {"this_property": ["r²SCAN+rVV10 single point with electric field gradients (60 atoms, 90 k-points, spin-polarised): 3.1 min on 16 vCPUs (AMD EPYC).", "r²SCAN+rVV10 single point (60 atoms, 90 k-points, spin-polarised): 4.0 min on 16 vCPUs (AMD EPYC).", "Together these used 1.9 vCPU-hours."]}}